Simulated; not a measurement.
{"formula": "EuTaO4", "space_group": "P2/c", "property": "Mössbauer parameters", "of": {"nucleus": "151Eu"}, "method": {"name": "r²SCAN", "program": "dft", "known_error": "In our tests its isomer shifts missed 26 measured ones by 1.3 mm/s on average, of a range of 14."}, "notes": ["The parameters are for atoms at rest. Velocities are for the γ ray of 21.54 keV. The coupling is eQVzz, for the ground level's tabulated quadrupole moment Q of +903 mb (Stone, IAEA, INDC(NDS)-0833, 2021).", "The isomer shift is against EuF₃, from the density at the nucleus by a straight line that is fitted to the measured shifts of 26 sites. It spreads the shifts of Eu(II) about half as widely again as they are measured. For Eu(III) it has held only in oxides and a fluoride. Beside Cl and Br, r²SCAN left that ion partly divalent, and its shift 4 mm/s too low. We haven't compared this nucleus's calculated couplings with measured ones.", "Spin–orbit coupling is left out, which can move the gradients at and beside Eu and Ta. In our tests it moved some heavy elements' by next to nothing, and Bi's in Bi₂Se₃ by over half.", "The gradients are those of the magnetic state, whose order, uneven filling of the orbitals or slight distortion can give a site a gradient or an asymmetry that the structure's symmetry forbids.", "The line was fitted to shifts from −13.6 to +0.8 mm/s, so one outside that range may be further off.", "The remaining notes are on the crystal's structure and ground state.", "r²SCAN puts Eu's filled 4f levels too high, which narrows the gap of a compound of divalent Eu or closes it, and its volume can be 5% too small. It also binds trivalent Eu too weakly, by about 0.6 eV for each Eu atom beyond its usual error, in our test against measurement.", "Beside the open 4f shell of trivalent Ce, Eu or Yb, the gap in r²SCAN usually opens at the 4f levels, and was 4 to 8 times too narrow in our tests on five oxides.", "With spin–orbit coupling a gap in r²SCAN is usually too narrow, so it needn't be nearer the real one than the gap without.", "r²SCAN can choose the wrong magnetic order, or give one to a crystal that really has none."], "caution": "The crystal's structure or ground state is in some doubt; see the notes after the results.", "values": {"sites": {"Eu": {"isomer_shift_mm_per_s": 1.7, "quadrupole_coupling_mm_per_s": null}}}, "structure": {"cell": {"a": 5.193, "b": 5.51, "c": 5.362, "beta": 96.54}, "sites": [["Eu", "2e", 0, 0.2358, 0.25], ["Ta", "2f", 0.5, 0.6925, 0.25], ["O", "4g", 0.2563, 0.0855, 0.6035], ["O", "4g", 0.2722, 0.4391, 0.9913]], "relaxed_in": "r²SCAN", "starting_structure": "a calculated one from the Materials Project"}, "ground_state": {"method": "r²SCAN", "program": "dft", "energy_above_hull_meV_per_atom": 0, "magnetic_order": "antiferromagnetic", "kind_of_order_is_decided_in_this_method": false}, "notes_on_the_results": {"notes": ["At Eu the calculation gives a quadrupole coupling eQVzz of −8.77 mm/s, from Vzz = −6.98 along c and η = 0.16, with Vzz in 10²¹ V/m².", "No quadrupole coupling is given as a value, since the f shell isn't half full, and this calculation can't be relied on for which of its orbitals are filled.", "No hyperfine field is given, since in our tests at Eu and Gd its contact part was 3 to 8 times the whole measured field.", "The remaining notes are on the crystal's structure and ground state.", "Its Eu has a moment of about 6 μB, which marks it as trivalent, or nearly so. The real trivalent ion has no moment in its ground state, since its orbital moment, which is left out here, cancels its spin. r²SCAN also puts its one empty majority-spin 4f level at or just above the Fermi level, which closes any real gap or makes it far too narrow.", "The magnetic order is undecided, since the lowest states are too close to rank with confidence.", "The gap depends on the order: in r²SCAN and on the same k-points, another state, with a net moment of 6.0 μB per formula unit, has a gap that is 0.19 eV narrower."]}, "run_times": {"this_property": ["r²SCAN single point with electric field gradients (12 atoms, 240 k-points, spin-polarised): 69 s on 16 vCPUs (AMD EPYC)."]}}